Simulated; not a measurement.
{"formula": "Sm5Nb2O12", "space_group": "C2/m", "property": "relaxed structure and formation energy", "method": {"name": "r²SCAN", "program": "our DFT code", "known_error": "On compounds of trivalent lanthanides with 4f in the core in our tests, it missed measured volumes by 1.5% and five formation enthalpies by 0.1 eV per atom on average. Its competing phases and elements may have used any of our builds. Put on one zero, their energies agreed within 0.13 meV per atom in nine of ten, but about one magnetic run in fifty ended in another state."}, "notes": ["A learned potential took the relaxation's first steps, and DFT finished it. No distortion of lower symmetry was looked for, except any that an order of spins or orbitals brings, so the crystal may be unstable against one.", "The hull is built from a list of measured and predicted phases of these elements, in the same method. Most of those were relaxed by a learned potential and then loosely by DFT, which in a few left the potential's cell as it was.", "A label such as Sm1 counts that element's sites, in the structure's order.", "The formation energy is relative to rhombohedral Sm, bcc Nb and O₂ molecules.", "Our list of phases has no other structure of this formula, so none was compared.", "Sm is calculated as trivalent, with its 4f electrons held in the core, so their moment and levels are left out. Its PAW file is pslibrary's, regenerated with an added f projector that was set by agreement with VASP.", "Holding 4f in the core leaves false steps in formation energy from one lanthanide to the next. In our tests against measurement, and relative to La₂O₃, the sesquioxides in plain r²SCAN are bound too weakly by 0.4 eV for each Pr, 0.25 for Nd and 0.1 for Sm, and too strongly by up to 0.1 for Tb to Er and 0.2 for Tm. Gd's and Lu's, with 4f in the valence, are 0.15 and 0.2 too weak on that scale. The steps are smaller in alloys. The energy above the hull mostly cancels these steps. A frozen 4f shell overstates the lanthanides' contraction. In our r²SCAN tests against measured cells, insulators' volumes were typically 2% too large with Pr or Nd and 1 to 2% too small with Dy to Tm, against 0.5% too large with Y, La or Lu. Sm's empty 4f level may really lie below the conduction band, and narrow the gap.", "Its gap is called direct or indirect in the zone of the magnetic cell, which is twice as large as the crystal's primitive cell and folds its bands.", "r²SCAN can choose the wrong magnetic order, or give one to a crystal that really has none."], "caution": "Some of these results are doubtful; see the notes after them.", "structure": {"cell": {"a": 12.579, "b": 5.981, "c": 7.572, "beta": 107.55}, "sites": [["Sm", "2a", 0, 0, 0], ["Sm", "4i", 0.304, 0, 0.1387], ["Sm", "4i", 0.3086, 0, 0.672], ["Nb", "4h", 0, 0.2355, 0.5], ["O", "4i", 0.0005, 0, 0.6915], ["O", "4i", 0.4992, 0, 0.6827], ["O", "8j", 0.1548, 0.2508, 0.0761], ["O", "8j", 0.1622, 0.2634, 0.5815]], "relaxed_in": "r²SCAN", "before_relaxation": {"source": "a calculated one from the Open Quantum Materials Database", "space_group": "C2/m", "cell": {"a": 12.611, "b": 5.956, "c": 7.573, "beta": 107.51}, "sites": [["Sm", "2a", 0, 0, 0], ["Sm", "4i", 0.3033, 0, 0.1377], ["Sm", "4i", 0.3084, 0, 0.6731], ["Nb", "4h", 0, 0.241, 0.5], ["O", "4i", 0.0003, 0, 0.6917], ["O", "4i", 0.4992, 0, 0.6924], ["O", "8j", 0.1546, 0.2504, 0.0755], ["O", "8j", 0.1637, 0.2654, 0.5825]]}}, "values": {"formation_energy_eV_per_atom": -3.532, "energy_above_hull_meV_per_atom": 1, "band_gap_eV": 0.95, "gap_is_direct": false, "least_direct_gap_eV": 0.97, "density_g_per_cm3": 6.91, "volume_Å3_per_atom": 14.29, "magnetic_order_without_4f_moments": "antiferromagnetic", "kind_of_order_is_decided_in_this_method": true, "net_moment_without_4f_moments_μB_per_formula_unit": 0.0, "dimensions_of_bonding": 3, "is_polar": false, "nearest_neighbours_Å": {"Nb–O": 1.95, "Sm–O": 2.34}, "neighbours": {"Sm1": "6 O (2 at 2.34 and 4 at 2.39 Å) [SmO₆ octahedron, angles 78 to 102°]", "Sm2 and Sm3": "7 O at 2.34 to 2.50 Å", "Nb": "6 O (2 at 1.95, 2 at 2.02 and 2 at 2.10 Å) [NbO₆ octahedron, angles 82 to 94°]", "O1": "2 Nb at 2.02 Å (88° apart) and 1 Sm at 2.34 Å", "O2": "2 Nb at 2.10 Å (98° apart) and 2 Sm at 2.37 and 2.44 Å", "O3": "4 Sm at 2.34 to 2.39 Å", "O4": "1 Nb at 1.95 Å and 3 Sm (1 at 2.36, 1 at 2.48 and 1 at 2.50 Å)"}, "shortest_distances_of_other_pairs_Å": {"Nb–Nb": 2.82, "Sm–Nb": 3.45, "Sm–Sm": 3.55}, "lowest_mixture_of_other_formulas": [{"formula": "Sm3NbO7", "space_group": "C222_1", "share_of_atoms": 0.926, "formation_energy_eV_per_atom": -3.58, "structure_is_from": "the Materials Project"}, {"formula": "SmNbO4", "space_group": "C2/c", "share_of_atoms": 0.063, "formation_energy_eV_per_atom": -3.437, "structure_is_from": "the Materials Project"}, {"formula": "Nb", "share_of_atoms": 0.011}], "energy_above_that_mixture_meV_per_atom": 1}, "notes_on_the_results": {"notes": ["Through its 6 O, Sm1 shares edges with 2 Sm, and corners with 8 Sm (Sm–O–Sm 123 to 124°) and 4 Nb. Through its 7 O, Sm2 shares edges with 7 Sm and 2 Nb, and corners with 3 Sm. Through its 7 O, Sm3 shares edges with 6 Sm and 2 Nb, and corners with 3 Sm and 2 Nb. Through its 6 O, Nb shares edges with 4 Sm and 2 Nb, and corners with 4 Sm.", "The relaxed crystal is itself among the listed phases, one from OQMD.", "Where a spin is spread over several atoms, as here, the gap in r²SCAN was typically about half of HSE06's in our tests."]}, "run_times": {"relaxation_and_ground_state": ["The learned potential PET-OMat, first guess at the structure, which DFT may not use (19 atoms): 13 s on 4 vCPUs (AMD EPYC).", "Our DFT code, r²SCAN single point, 6 runs (19 atoms): from 7 s (48 k-points, light settings) to 33 s (36 k-points, spin-polarised) on 4 vCPUs (Intel Xeon), summing to 2.4 min.", "Our DFT code, r²SCAN single point, 14 runs: from 11 s (38 atoms, 24 k-points, spin-polarised, light settings) to 3.2 min (38 atoms, 192 k-points, spin-polarised) on 16 vCPUs, summing to 9.1 min.", "Our DFT code, r²SCAN relaxation, 5 runs: from 13 s (19 atoms, 72 k-points, 7 steps) to 77 s (38 atoms, 45 k-points, spin-polarised, 2 steps) on 16 vCPUs (Intel Xeon), summing to 3.4 min.", "Our DFT code, r²SCAN single point with band energies, 2 runs (38 atoms, 192 k-points, spin-polarised): 3.7 min (bands at 99 k-points) and 6.0 min (bands at 155 k-points) on 16 vCPUs (Intel Xeon).", "Together these used 6.1 vCPU-hours."]}}